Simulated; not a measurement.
{"material": "amorphous SiO₂/largely crystalline HfO₂ with an oxide layer of 75% Sc and 25% C", "family": "dipole layers between amorphous silica and largely crystalline hafnia", "design": {"dopant": "Sc", "codopant": "C", "share": 25}, "added_cations_1e14_per_cm2": {"C": 1.81, "Sc": 5.44}, "method": "Learned potentials made this structure. NEP89 quenched the two films, and PET-MAD relaxed them, and then, with every mass set to 25 u, melted the middle of the stack at 5000 K, held it at 3200 K for 4.5 ps, cooled it to 1400 K in 9 ps and then to 100 K, and relaxed it. r²SCAN at 500 eV (PAW, Γ point, dipole correction) then relaxed it for up to 12 steps, towards 0.12 eV/Å. Atoms tagged 0 stayed where the potentials put them, and those tagged 2 moved as one body. The undoped stacks' and crystalline oxides' values were calculated beforehand in the DFT code, with the same PAW files. A threshold shift is the vacuum step of a blank, which is the same stack with a layer of HfO₂, less this stack's. In trials with C alone, no chain of bonds joined the silica to the hafnia in 12 of 16 cells. The shift of such a cell is that of two separate faces with the oxide between them, and not of a bonded gate stack. About half of the carbon was free CO₂.", "check_against_measurements": "This method missed its check: for six elements, differences between mean shifts were 0.32 V off, where 0.25 was allowed and predicting no change gives 0.44. That supports a large change's direction, and not its size. The other quantities are unchecked. No measured shift was compared for C. Measured with Sc alone, in other stacks: −0.05 V for a whole film of its oxide, with fixed charge taken out (Adachi et al., ECS Transactions 11(4), 157, 2007).", "limits": "There is no silicon channel, gate metal or fixed charge, and the layer was put at the interface by hand. The potentials have no explicit long-range electrostatics. PET-MAD's energies favour large dipoles more than r²SCAN's do, so it probably exaggerates differences between layers. The slab's free faces can set its gap. The melt's height is fixed by an assumed volume for each oxide, which the added thickness mostly repeats.", "note": "This is one small glass. Its step scatters from glass to glass by 0.6 to 1.2 V, depending on the layer, so only the mean of many is a prediction. A state's shares are as the DFT code divides it among the atoms, and another division would give other shares.", "zero_of_the_shifts": "The blank only adds HfO₂ to HfO₂, which should shift nothing, yet its vacuum step lies 0.26 ± 0.05 V from that of the stack with no layer, for an unknown cause. So the zero of these shifts is unsure by about that much, and those from the blank were mostly more negative than the measured ones. This layer's mean shift is negative from the blank and positive from the stack with no layer, so the calculation doesn't show which way it moves a threshold.", "threshold_shift_of_all_cells_V": {"mean": -0.112, "standard_error": 0.085, "cells": 128, "mean_from_the_stack_with_no_layer": 0.152}, "r2SCAN": {"vacuum_step_hafnia_less_silica_eV": -1.092, "slab_gap_eV": 4.159, "highest_filled_state_shares": {"Si": 0.0, "O": 0.95, "Hf": 0.03, "Sc": 0.01, "C": 0.0}, "lowest_empty_state_shares": {"Si": 0.0, "O": 0.34, "Hf": 0.36, "Sc": 0.29, "C": 0.01}, "threshold_shift_V": -1.31, "largest_force_left_eV_per_angstrom": 0.101, "dopants": {"C": {"effective_coordination_number": 2.47, "oxygen_bond_angstrom": 1.221, "share_of_its_oxygens_on_Si": 0.0, "share_of_its_oxygens_on_Hf": 0.0}, "Sc": {"effective_coordination_number": 5.01, "oxygen_bond_angstrom": 2.08, "share_of_its_oxygens_on_Si": 0.31, "share_of_its_oxygens_on_Hf": 0.65}}, "Si_O_Si_bridges": 44, "oxygens_on_one_Si": 8, "O_O_bonds": 0}, "structure_from_the_learned_potentials": {"cell_angstrom": [10.5, 10.5, 29.0], "elements": "Si O O O O O Si Si Si O O Si O O O O Si O Si O O Si Si O O O Si O O Si O O Si Si O Si O Si O O Si Si Si O O O O O Si O O O O O O O O O Si O O O Si O Si O Si O O O Si O Hf Hf Hf O O O O O O O O O O O O Hf Hf Hf O O Hf Hf Hf O Hf Hf O Hf Hf O O O O O Hf O O O Hf Hf O Hf O O O Hf O Hf O O O O O O O O Hf O O O O O O Hf Hf Hf O Hf O O O O O O O O O O Sc O Sc Sc O O O Sc O O C C Sc Sc O", "tags": "111000101110100101011000000101000111100011001001010100101011011010010101222211222112211111121122212121211122111121112212211112222212212122211122111111111111111111111", "positions_angstrom": [[10.028, 5.662, 11.1], [9.001, 5.326, 9.89], [4.005, 0.852, 9.634], [1.648, 9.165, 5.594], [3.771, 7.743, 5.216], [7.476, 1.032, 5.857], [0.893, 6.746, 15.558], [8.667, 5.42, 8.27], [5.326, 5.667, 14.552], [0.882, 0.523, 12.828], [9.105, 3.819, 15.567], [5.131, 8.196, 6.003], [10.387, 8.822, 11.967], [7.151, 5.95, 8.15], [3.136, 3.356, 7.159], [6.14, 6.808, 13.654], [9.757, 3.975, 6.248], [5.975, 5.189, 15.964], [4.71, 3.02, 7.131], [4.695, 3.068, 11.36], [2.057, 4.275, 9.341], [0.182, 9.459, 6.21], [2.316, 7.725, 5.912], [6.136, 0.165, 7.879], [9.752, 8.157, 5.872], [8.655, 4.036, 7.436], [6.038, 0.501, 6.319], [2.38, 9.537, 11.136], [9.465, 2.635, 5.442], [1.793, 5.03, 10.732], [4.958, 1.707, 6.193], [1.26, 6.576, 5.493], [10.224, 6.617, 6.058], [3.722, 8.649, 10.893], [1.125, 5.192, 15.218], [4.97, 2.117, 10.123], [4.064, 6.753, 14.762], [5.891, 5.716, 7.161], [1.317, 1.88, 8.461], [0.708, 3.971, 6.965], [5.454, 0.038, 9.373], [3.823, 3.885, 12.472], [0.189, 0.71, 8.62], [9.818, 6.382, 7.629], [4.677, 9.194, 14.532], [0.458, 9.828, 7.786], [9.933, 0.17, 5.494], [6.285, 1.129, 10.308], [9.016, 1.282, 6.21], [0.473, 4.282, 11.519], [6.062, 6.858, 5.987], [0.192, 0.312, 10.207], [9.345, 1.273, 7.831], [4.539, 5.926, 8.053], [3.388, 7.452, 9.863], [2.402, 7.455, 7.522], [9.466, 6.45, 12.384], [9.585, 5.311, 5.319], [0.859, 10.041, 11.51], [3.106, 5.114, 11.64], [4.741, 8.423, 7.574], [4.158, 7.981, 12.275], [9.906, 7.841, 13.186], [5.104, 2.772, 8.676], [4.844, 7.843, 13.699], [5.697, 9.625, 5.496], [1.774, 3.389, 8.03], [0.901, 6.381, 10.519], [5.662, 4.224, 6.561], [4.82, 4.446, 13.624], [3.788, 7.325, 8.329], [5.127, 9.194, 10.21], [4.352, 4.522, 23.344], [7.852, 9.775, 23.362], [6.102, 1.858, 22.248], [7.852, 0.743, 21.97], [2.688, 7.47, 20.18], [8.764, 8.392, 14.168], [6.103, 8.48, 23.732], [4.353, 3.269, 21.759], [7.855, 8.524, 21.777], [4.195, 7.257, 18.077], [2.824, 9.968, 19.673], [6.1, 5.669, 23.777], [6.098, 0.424, 23.784], [9.727, 10.22, 16.283], [4.5, 1.993, 18.174], [3.993, 8.529, 16.332], [4.383, 8.643, 19.676], [6.188, 6.427, 17.9], [6.14, 7.323, 19.899], [4.352, 0.742, 21.962], [9.655, 6.213, 18.499], [0.948, 3.408, 19.402], [4.351, 9.776, 23.359], [0.851, 0.743, 21.963], [0.852, 4.524, 23.35], [8.145, 3.373, 19.613], [4.354, 8.522, 21.776], [6.081, 0.778, 18.556], [7.85, 4.522, 23.348], [0.721, 7.614, 18.589], [2.602, 0.426, 23.78], [7.343, 3.156, 14.49], [6.074, 9.916, 20.028], [9.708, 4.623, 19.886], [2.603, 7.112, 22.257], [9.598, 3.23, 23.723], [9.496, 1.977, 20.11], [7.534, 2.17, 17.932], [4.248, 3.415, 19.637], [0.95, 9.126, 19.782], [9.605, 8.482, 23.733], [7.838, 8.731, 19.676], [2.639, 4.66, 19.612], [9.514, 9.868, 19.742], [7.852, 5.998, 21.964], [9.601, 1.861, 22.252], [2.166, 7.371, 16.422], [9.603, 7.113, 22.258], [2.604, 5.671, 23.777], [0.861, 0.252, 18.421], [10.01, 2.73, 17.879], [9.315, 7.284, 20.198], [6.051, 7.913, 16.482], [2.603, 3.23, 23.715], [0.847, 3.27, 21.766], [9.603, 0.425, 23.784], [2.602, 1.859, 22.246], [7.851, 3.27, 21.762], [4.579, 9.892, 17.859], [9.602, 5.67, 23.778], [0.853, 5.995, 21.963], [2.546, 10.229, 16.257], [0.852, 8.521, 21.776], [9.452, 0.755, 18.118], [0.852, 9.777, 23.358], [6.102, 7.113, 22.256], [6.1, 3.228, 23.717], [2.774, 0.832, 18.037], [6.193, 2.238, 20.114], [8.039, 7.487, 18.014], [4.353, 5.995, 21.959], [2.602, 8.483, 23.73], [0.743, 7.671, 14.167], [7.901, 4.926, 18.032], [2.012, 2.677, 17.627], [5.381, 4.72, 18.719], [0.789, 1.987, 15.044], [0.782, 5.046, 17.944], [8.448, 8.505, 16.134], [9.936, 6.986, 16.362], [0.78, 2.56, 13.12], [0.881, 0.054, 15.126], [2.539, 2.102, 20.085], [9.305, 3.188, 13.414], [6.902, 0.335, 13.907], [0.683, 3.585, 16.345], [5.902, 1.208, 15.81], [2.666, 2.967, 13.041], [8.599, 3.376, 14.43], [6.387, 0.775, 14.834], [2.339, 6.362, 18.469], [7.258, 3.668, 16.538], [7.675, 10.078, 17.961]]}, "structure_after_r2SCAN": {"cell_angstrom": [10.5, 10.5, 29.0], "elements": "Si O O O O O Si Si Si O O Si O O O O Si O Si O O Si Si O O O Si O O Si O O Si Si O Si O Si O O Si Si Si O O O O O Si O O O O O O O O O Si O O O Si O Si O Si O O O Si O Hf Hf Hf O O O O O O O O O O O O Hf Hf Hf O O Hf Hf Hf O Hf Hf O Hf Hf O O O O O Hf O O O Hf Hf O Hf O O O Hf O Hf O O O O O O O O Hf O O O O O O Hf Hf Hf O Hf O O O O O O O O O O Sc O Sc Sc O O O Sc O O C C Sc Sc O", "tags": "111000101110100101011000000101000111100011001001010100101011011010010101222211222112211111121122212121211122111121112212211112222212212122211122111111111111111111111", "positions_angstrom": [[10.008, 5.63, 11.076], [8.989, 5.291, 9.87], [4.02, 0.87, 9.664], [1.648, 9.165, 5.594], [3.771, 7.743, 5.216], [7.476, 1.032, 5.857], [0.804, 6.8, 15.32], [8.667, 5.42, 8.27], [5.24, 5.592, 14.425], [0.81, 0.369, 12.759], [9.089, 3.812, 15.185], [5.131, 8.196, 6.003], [10.234, 8.757, 11.742], [7.151, 5.95, 8.15], [3.136, 3.356, 7.159], [6.085, 6.646, 13.454], [9.757, 3.975, 6.248], [5.895, 5.15, 15.832], [4.71, 3.02, 7.131], [4.782, 3.112, 11.328], [2.055, 4.291, 9.32], [0.182, 9.459, 6.21], [2.316, 7.725, 5.912], [6.136, 0.165, 7.879], [9.752, 8.157, 5.872], [8.655, 4.036, 7.436], [6.038, 0.501, 6.319], [2.308, 9.484, 11.04], [9.465, 2.635, 5.442], [1.774, 5.038, 10.708], [4.958, 1.707, 6.193], [1.26, 6.576, 5.493], [10.224, 6.617, 6.058], [3.672, 8.627, 10.839], [1.056, 5.265, 14.909], [5.019, 2.119, 10.122], [4.056, 6.758, 14.637], [5.891, 5.716, 7.161], [1.317, 1.88, 8.461], [0.708, 3.971, 6.965], [5.448, 0.033, 9.369], [3.759, 3.814, 12.382], [0.189, 0.71, 8.62], [9.818, 6.382, 7.629], [4.774, 9.172, 14.327], [0.458, 9.828, 7.786], [9.933, 0.17, 5.494], [6.313, 1.109, 10.285], [9.016, 1.282, 6.21], [0.455, 4.26, 11.455], [6.062, 6.858, 5.987], [0.147, 0.345, 10.195], [9.345, 1.273, 7.831], [4.539, 5.926, 8.053], [3.354, 7.405, 9.845], [2.402, 7.455, 7.522], [9.398, 6.395, 12.346], [9.585, 5.311, 5.319], [0.782, 9.946, 11.416], [3.084, 5.103, 11.617], [4.741, 8.423, 7.574], [4.099, 7.925, 12.193], [9.761, 7.863, 13.031], [5.104, 2.772, 8.676], [4.884, 7.779, 13.555], [5.697, 9.625, 5.496], [1.774, 3.389, 8.03], [0.871, 6.38, 10.513], [5.662, 4.224, 6.561], [4.626, 4.333, 13.644], [3.788, 7.325, 8.329], [5.08, 9.177, 10.165], [4.282, 4.556, 23.037], [7.782, 9.809, 23.055], [6.032, 1.892, 21.94], [7.782, 0.777, 21.663], [2.638, 7.503, 19.874], [8.578, 8.424, 13.943], [6.034, 8.514, 23.424], [4.283, 3.303, 21.452], [7.786, 8.558, 21.47], [4.162, 7.284, 17.773], [2.765, 9.998, 19.358], [6.03, 5.704, 23.47], [6.029, 0.458, 23.476], [9.624, 10.232, 16.016], [4.448, 2.033, 17.863], [3.934, 8.573, 16.08], [4.328, 8.679, 19.386], [6.169, 6.437, 17.667], [6.082, 7.372, 19.623], [4.282, 0.776, 21.655], [9.613, 6.244, 18.212], [0.887, 3.435, 19.082], [4.281, 9.81, 23.052], [0.782, 0.777, 21.656], [0.782, 4.558, 23.043], [8.069, 3.419, 19.32], [4.284, 8.556, 21.469], [6.021, 0.812, 18.265], [7.78, 4.556, 23.041], [0.672, 7.642, 18.305], [2.532, 0.46, 23.473], [7.255, 3.314, 14.135], [6.01, 9.954, 19.741], [9.65, 4.649, 19.583], [2.534, 7.146, 21.95], [9.528, 3.264, 23.416], [9.416, 2.021, 19.793], [7.475, 2.199, 17.625], [4.199, 3.437, 19.35], [0.888, 9.164, 19.478], [9.535, 8.517, 23.426], [7.786, 8.779, 19.4], [2.596, 4.678, 19.283], [9.46, 9.916, 19.44], [7.782, 6.032, 21.657], [9.531, 1.895, 21.944], [2.09, 7.416, 16.158], [9.533, 7.147, 21.951], [2.534, 5.705, 23.47], [0.802, 0.282, 18.088], [9.953, 2.765, 17.55], [9.272, 7.332, 19.907], [6.095, 7.912, 16.227], [2.533, 3.265, 23.408], [0.777, 3.304, 21.458], [9.533, 0.46, 23.477], [2.532, 1.893, 21.939], [7.781, 3.304, 21.455], [4.546, 9.924, 17.566], [9.532, 5.705, 23.47], [0.784, 6.029, 21.656], [2.519, 10.222, 15.973], [0.782, 8.555, 21.469], [9.389, 0.79, 17.816], [0.782, 9.811, 23.051], [6.033, 7.147, 21.949], [6.031, 3.262, 23.41], [2.719, 0.872, 17.739], [6.128, 2.247, 19.816], [7.993, 7.507, 17.777], [4.283, 6.029, 21.652], [2.532, 8.517, 23.423], [0.62, 7.813, 13.99], [7.871, 4.948, 17.718], [1.956, 2.709, 17.317], [5.402, 4.766, 18.593], [0.725, 1.976, 14.792], [0.736, 5.076, 17.636], [8.255, 8.54, 15.926], [9.848, 6.994, 16.112], [0.701, 2.432, 12.88], [0.793, 0.013, 14.919], [2.467, 2.123, 19.767], [9.206, 3.051, 13.069], [6.642, 0.561, 13.279], [0.638, 3.627, 16.035], [5.94, 1.197, 15.402], [2.602, 2.801, 12.742], [8.53, 3.384, 14.066], [6.278, 0.871, 14.325], [2.297, 6.389, 18.174], [7.297, 3.682, 16.23], [7.604, 10.098, 17.673]]}, "run_times": ["melt and quench of 2 cells with the learned potential PET-MAD, 64 runs (165 atoms): 2,082 to 5,912 s each on 4 vCPUs (AMD EPYC, Intel Xeon).", "r²SCAN relaxation, 128 runs (165 atoms): 123 to 1,053 s each on 16 vCPUs (AMD EPYC, Intel Xeon).", "HSE06 single point, 4 runs (165 atoms): 531 to 640 s each on 16 vCPUs (AMD EPYC, Intel Xeon)."]}